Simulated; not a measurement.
{"formula": "Ag2TcCl6", "space_group": "R-3", "property": "one free layer's structure and bands, and the energy to peel it off the crystal", "method": {"name": "r²SCAN+rVV10, with HSE06 for the gap that is marked so", "program": "dft", "known_error": "Layers with moments or a Hubbard U are all but untested against measurement, and in our tests of r²SCAN+rVV10 on others its exfoliation energies lay within the wide scatter of measurements for three crystals and 35% under the one measurement for a fourth, the gaps of 11 monolayers were on average a fifth narrower than tunnelling spectra give on a substrate (which itself narrows them), and the ionisation energies of three dichalcogenides were within 0.15 eV of the usual values on a substrate, so that with the narrow gaps their affinities came out 0.4 to 0.6 eV too large, while wide-gap BN's ionisation energy was 1.5 eV too small. Those tests were all without HSE06."}, "notes": ["Energies are for each Å² that the layer has in the crystal.", "The gap is called direct or indirect in the zone of the layer's magnetic cell.", "The layer's values leave out spin–orbit coupling.", "The free layer keeps the order of spins that it has within the crystal, and no other was tried.", "The crystal's spins or orbitals distort it. The bulk structure given here averages that out, but the layer keeps it, and its strain and contacts are counted from the distorted crystal.", "The layer was relaxed with about 14 Å of vacuum between its images, keeping its symmetry, and wasn't tested for distortions or unstable vibrations. Its cell is converged to about 0.3% by its stress, with any steps made between relaxations in fixed cells.", "The space group and the ground state are the bulk crystal's, as are the sizes of the errors in the later notes, though their warnings about the method hold for the layer too.", "The remaining notes are on the crystal's structure and ground state.", "Without a U, the gap in r²SCAN+rVV10 of a compound with moments on an open d shell can be several times too narrow.", "r²SCAN+rVV10 can choose the wrong magnetic order, or give one to a crystal that really has none."], "caution": "Some of these results are doubtful; see the notes after them.", "structure": {"free_layer": {"layer_group_in_its_standard_setting": "p-1", "cell": {"a": 6.594, "b": 11.384, "gamma": 90.04}, "columns": ["element", "x", "y", "height_Å", "moment_within_its_sphere_μB"], "atoms": [["Ag", 0.2494, 0.4159, -0.374, -0.01], ["Ag", 0.7494, 0.9159, -0.374, 0.01], ["Ag", 0.2506, 0.0841, 0.374, -0.01], ["Ag", 0.7506, 0.5841, 0.374, 0.01], ["Tc", 0.25, 0.75, 0.0, 2.04], ["Tc", 0.75, 0.25, 0.0, -2.04], ["Cl", 0.4596, 0.2368, -1.389, -0.04], ["Cl", 0.9596, 0.7368, -1.389, 0.04], ["Cl", 0.3762, 0.9023, -1.382, 0.03], ["Cl", 0.8762, 0.4023, -1.382, -0.03], ["Cl", 0.4153, 0.6106, -1.375, 0.03], ["Cl", 0.9153, 0.1106, -1.375, -0.03], ["Cl", 0.0847, 0.8894, 1.375, 0.03], ["Cl", 0.5847, 0.3894, 1.375, -0.03], ["Cl", 0.1238, 0.5977, 1.382, 0.03], ["Cl", 0.6238, 0.0977, 1.382, -0.03], ["Cl", 0.0404, 0.2632, 1.389, -0.04], ["Cl", 0.5404, 0.7632, 1.389, 0.04]], "relaxed_in": "r²SCAN+rVV10"}, "bulk_crystal": {"cell": {"a": 6.478, "c": 16.683}, "sites": [["Ag", "6c", 0, 0, 0.231], ["Tc", "3a", 0, 0, 0], ["Cl", "18f", 0.0508, 0.3197, 0.0816]], "relaxed_in": "r²SCAN+rVV10", "starting_structure": "a calculated one, made by putting other elements into a structure from the Materials Project or the Crystallography Open Database and relaxing it with the learned potential PET-OMat"}}, "values": {"exfoliation_energy_meV_per_Å2": null, "exfoliation_energy_without_relaxing_the_layer_meV_per_Å2": 32.2, "layer_band_gap_eV": null, "layer_spacing_in_the_crystal_Å": 5.56, "shortest_contact_between_layers_Å": 3.13}, "ground_state": {"method": "r²SCAN+rVV10", "program": "dft", "energy_above_hull_meV_per_atom": 0, "magnetic_order": "antiferromagnetic"}, "notes_on_the_results": {"notes": ["As the free layer relaxes it breaks or forms bonds (Ag–Cl goes from 3.71 to 2.84 Å), so it's no longer the crystal's layer. So the relaxed layer's figures are unreliable, and none is given as a value. Its structure is given as its runs left it.", "The layer changes its shape when it's freed, with atoms moving by up to 1.3 Å.", "Where the edges lie is less sure than the gap, since other valleys may come close.", "In HSE06, by the DFT code, at the same positions and without spin–orbit coupling, the layer's gap is 2.50 eV. The crystal's gap in HSE06 is 2.62 eV.", "The cell given is the layer's magnetic one, with 2 times the area of its chemical cell.", "The shortest contact between the crystal's layers is Ag–Cl, which may be partly a chemical bond, unlike those in the van der Waals crystals of our tests.", "The longer bonds between the layers would make the crystal count as three-dimensional if all were about 0.1 Å shorter, so calling it layered says little about how firmly the layers hold.", "The remaining notes are on the crystal's structure and ground state.", "The crystal's relaxation moved far from the starting structure.", "In its magnetic order, a distortion strains the crystal by up to 0.2% and shifts atoms by up to 0.01 Å, which is averaged out in the structure that is given."]}, "run_times": {"this_property": ["r²SCAN+rVV10 single point, 8 runs (18 atoms, spin-polarised): from 8 s (40 k-points) to 13 s (8 k-points, cell with vacuum) on 16 vCPUs (AMD EPYC), summing to 84 s.", "r²SCAN+rVV10 relaxation in a fixed cell, 6 runs (18 atoms, 8 k-points, spin-polarised, cell with vacuum): from 16 s (4 steps) to 47 s (10 steps) on 16 vCPUs, summing to 2.4 min.", "r²SCAN+rVV10 single point with band energies, 3 runs (18 atoms, 8 k-points, spin-polarised, cell with vacuum): from 25 s (bands at 17 k-points) to 72 s (bands at 87 k-points) on 16 vCPUs (AMD EPYC), summing to 2.2 min.", "HSE06 single point with band energies (18 atoms, 4 k-points, bands at 4 k-points, spin-polarised, cell with vacuum): 92 s on 32 vCPUs (AMD EPYC).", "HSE06 single point with band energies (18 atoms, 18 k-points, bands at 6 k-points, spin-polarised): 65 s on 16 vCPUs (AMD EPYC).", "Together these used 2.7 vCPU-hours."]}}